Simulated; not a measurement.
{"formula": "InCrF6", "space_group": "C2/m", "property": "band gap and magnetic moments under pressure", "method": {"name": "r²SCAN+U+rVV10 (U = 1 eV on Cr), from cells of slightly less and more volume with the shape and atoms relaxed, at 0 K", "program": "dft", "known_error": "In our tests of r²SCAN on nine mostly stiff crystals without moments, the gap's dE/d ln V was on average 1.0 eV from the measured one and its dE/dP 7 meV per GPa, though a soft crystal's error per GPa can be many times that, and those tests say nothing of a magnet's slopes."}, "notes": ["Its molecules, chains or layers are only weakly bound to one another, so the modulus, and any slope per GPa, is rough.", "The remaining notes are on the crystal's structure and ground state.", "In our tests on five chlorides and bromides, the gap in r²SCAN with a U was up to 1.5 eV too narrow. We have tested no fluoride, whose gap may be several eV too narrow.", "r²SCAN+U+rVV10 can choose the wrong magnetic order, or give one to a crystal that really has none."], "caution": "Some of these results are doubtful; see the notes after them.", "structure": {"cell": {"a": 5.073, "b": 8.087, "c": 5.015, "beta": 102.94}, "sites": [["In", "2a", 0, 0, 0], ["Cr", "2d", 0, 0.5, 0.5], ["F", "4i", 0.2416, 0, 0.7208], ["F", "8j", 0.2192, 0.345, 0.7449]], "relaxed_in": "r²SCAN+U+rVV10 (U = 1 eV on Cr)", "starting_structure": "a calculated one from the Alexandria database"}, "values": {"gap_slope_with_pressure_meV_per_GPa": 22.1, "gap_slope_with_log_volume_eV": -0.9, "least_direct_gap_slope_with_log_volume_eV": -0.92, "log_moment_slope_with_log_volume": 0.02, "hydrostatic_bulk_modulus_GPa": 40.8}, "ground_state": {"method": "r²SCAN+U+rVV10", "program": "dft", "energy_above_hull_meV_per_atom": 66, "band_gap_eV": 3.59, "magnetic_order": "ferromagnetic", "kind_of_order_is_decided_in_this_method": false}, "notes_on_the_results": {"notes": ["With 2% less and more volume (steps of 0.02 in ln V), and the shape and atoms relaxed, in the same magnetic order, the pressure changes by +0.90 and −0.73 GPa, which is a bulk modulus of 40.8 GPa. Each 1% of volume changes a by 0.09%, b by 0.78% and c by 0.15%, and the angles too.", "The r²SCAN+U+rVV10 gap changes by +18 meV when squeezed and by −18 meV when stretched, so dE/d ln V is −0.90 eV and dE/dP is 22.1 meV per GPa.", "The least direct gap changes by +19 meV when squeezed and by −18 meV when stretched, so its dE/d ln V is −0.92 eV and its dE/dP is 22.7 meV per GPa.", "The integral of the spin density's size, which is 0.39 μB per atom, changes by −0.04% when squeezed and by +0.04% when stretched, so d ln m/d ln V is 0.02. The net moment doesn't change.", "A slope of under 1 eV in the volume is within the method's error, so even its sign is unsure.", "The remaining notes are on the crystal's structure and ground state.", "Another structure of this formula, one from Alexandria in space group R-3, lies 65 meV per atom below the crystal.", "The magnetic order is undecided, since the lowest states are too close to rank with confidence."]}, "run_times": {"this_property": ["r²SCAN+U+rVV10 relaxation in a fixed cell, 9 runs (8 atoms, 378 k-points, spin-polarised): from 12 s (4 steps) to 23 s (3 steps) on 16 vCPUs, summing to 2.2 min.", "r²SCAN+U+rVV10 single point with band energies, 3 runs (8 atoms, 378 k-points, bands at 82 k-points, spin-polarised): 6 to 18 s each on 16 vCPUs, summing to 32 s.", "Together these used 44 vCPU-minutes."]}}